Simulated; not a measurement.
{"formula": "Y6Si2Bi", "space_group": "Immm", "property": "relaxed structure and formation energy", "method": {"name": "r²SCAN", "program": "our DFT code", "known_error": "On alloys and other crystals with few anions or none in our tests, it missed measured formation enthalpies by 0.05 eV per atom and volumes by 1.5% on average. Its competing phases and elements may have used any of our builds. Put on one zero, their energies agreed within 0.13 meV per atom in nine of ten, but about one magnetic run in fifty ended in another state."}, "notes": ["A learned potential took the relaxation's first steps, and DFT finished it. No distortion of lower symmetry was looked for, except any that an order of spins or orbitals brings, so the crystal may be unstable against one.", "The values with spin–orbit coupling rest on a further run, with no atom moved and the spins started along c. All the others leave it out. In our tests on six compounds, our DFT code and VASP differed by 0.01 eV per atom on average in the coupling's effect on the formation energy.", "The hull is built from a list of measured and predicted phases of these elements, in the same method. Most of those were relaxed by a learned potential and then loosely by DFT, which in a few left the potential's cell as it was.", "In our tests the cohesive energies of 22 transition metals missed by 0.4 eV per atom on average, and a compound carries its elements' errors in proportion.", "Without spin–orbit coupling, which lowers free atoms of Tl, Pb, Bi and Po, the cohesive energy is too high.", "The states at the Fermi level are averaged over about 0.1 eV.", "A label such as Y1 counts that element's sites, in the structure's order.", "The formation energy is relative to hcp Y (ferromagnetic in r²SCAN, unlike the real metal; the moments lower that metal by about 40 meV per Y atom), diamond Si and rhombohedral Bi.", "Our list of phases has no other structure of this formula, so none was compared."], "caution": "Some of these results are doubtful; see the notes after them.", "values": {"formation_energy_eV_per_atom": -0.657, "energy_above_hull_meV_per_atom": 77, "cohesive_energy_eV_per_atom": 4.69, "band_gap_eV": 0.0, "states_at_fermi_level_per_eV_per_atom": 0.57, "unenhanced_sommerfeld_coefficient_mJ_per_K2_per_mol_of_atoms": 1.34, "density_g_per_cm3": 5.51, "volume_Å3_per_atom": 26.76, "magnetic_order": "antiferromagnetic", "kind_of_order_is_decided_in_this_method": false, "net_moment_μB_per_formula_unit": 0.0, "formation_energy_with_spin_orbit_eV_per_atom": -0.646, "band_gap_with_spin_orbit_eV": 0.0, "states_at_fermi_level_with_spin_orbit_per_eV_per_atom": 0.57, "dimensions_of_bonding": 3, "is_polar": false, "nearest_neighbours_Å": {"Si–Si": 2.43, "Y–Si": 2.89, "Y–Bi": 3.22}, "neighbours": {"Y1": "2 Si at 3.02 and 3.22 Å, 2 Bi at 3.22 and 3.38 Å and 9 Y at 3.46 to 3.91 Å", "Y2": "3 Si (1 at 2.89 and 2 at 2.97 Å), 1 Bi at 3.43 Å and 10 Y at 3.46 to 3.86 Å", "Y3": "3 Si (2 at 3.01 and 1 at 3.18 Å), 2 Bi at 3.23 and 3.61 Å and 9 Y at 3.59 to 3.86 Å", "Si1 and Si2": "1 Si at 2.43 to 2.45 Å and 8 Y at 2.89 to 3.22 Å", "Bi1": "12 Y (4 at 3.38, 4 at 3.43 and 4 at 3.61 Å) [icosahedron]", "Bi2": "8 Y (4 at 3.22 and 4 at 3.23 Å)"}, "shortest_distances_of_other_pairs_Å": {"Si–Bi": 3.56}, "lowest_mixture_of_other_formulas": [{"formula": "Y5Si3", "space_group": "P6_3/mcm", "share_of_atoms": 0.444, "formation_energy_eV_per_atom": -0.784, "structure_is_from": "the Materials Project"}, {"formula": "Y5SiBi2", "space_group": "Pnma", "share_of_atoms": 0.444, "formation_energy_eV_per_atom": -0.868, "structure_is_by_analogy": true}, {"formula": "Y", "share_of_atoms": 0.111}], "energy_above_that_mixture_meV_per_atom": 77}, "structure": {"cell": {"a": 9.47, "b": 9.559, "c": 10.641}, "sites": [["Y", "8l", 0, 0.2955, 0.2406], ["Y", "8m", 0.2002, 0, 0.1809], ["Y", "8n", 0.2814, 0.3097, 0], ["Si", "4g", 0, 0.128, 0], ["Si", "4i", 0, 0, 0.3856], ["Bi", "2b", 0, 0.5, 0.5], ["Bi", "2d", 0.5, 0, 0.5]], "relaxed_in": "r²SCAN", "before_relaxation": {"source": "a calculated one from the Alexandria database", "space_group": "Immm", "cell": {"a": 9.526, "b": 9.649, "c": 10.47}, "sites": [["Y", "8l", 0, 0.2905, 0.2424], ["Y", "8m", 0.2002, 0, 0.1796], ["Y", "8n", 0.2797, 0.3137, 0], ["Si", "4g", 0, 0.1287, 0], ["Si", "4i", 0, 0, 0.385], ["Bi", "2b", 0, 0.5, 0.5], ["Bi", "2d", 0.5, 0, 0.5]]}}, "notes_on_the_results": {"notes": ["The magnetic order is undecided, since the lowest states are too close to rank with confidence. DFT often gives a metal weak moments that the real one lacks, so this one's may not be real."]}, "run_times": {"relaxation_and_ground_state": ["The learned potential PET-MAD, first guess at the structure, which DFT may not use (18 atoms): 11 s on 4 vCPUs (Intel Xeon).", "Our DFT code, r²SCAN single point, 2 runs (18 atoms): 15 s (4×4×4 k-mesh, light settings) and 45 s (3×3×3 k-mesh, spin-polarised) on 4 vCPUs (AMD EPYC).", "Our DFT code, r²SCAN single point, 29 runs (spin-polarised): from 10 s (18 atoms, 72 k-points, light settings) to 57 s (36 atoms, 32 k-points, light settings) on 16 vCPUs (AMD EPYC), summing to 16 min.", "Our DFT code, r²SCAN relaxation, 2 runs (spin-polarised): 46 s (18 atoms, 96 k-points, 6 steps) and 59 s (36 atoms, 48 k-points, 5 steps) on 16 vCPUs (AMD EPYC).", "Our DFT code, r²SCAN single point with band energies (36 atoms, 108 k-points, bands at 73 k-points, spin-polarised): 2.2 min on 16 vCPUs (AMD EPYC).", "Our DFT code, r²SCAN single point with density of states (36 atoms, 18 k-points, 144-point k-mesh for the density of states, spin-polarised): 62 s on 16 vCPUs (AMD EPYC).", "Our DFT code, r²SCAN+SOC single point with density of states (36 atoms, 18 k-points, 144-point k-mesh for the density of states): 4.1 min on 16 vCPUs (AMD EPYC).", "Together these used 6.8 vCPU-hours."]}}